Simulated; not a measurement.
{"formula": "CaPd2Au5", "space_group": "Pbam", "property": "Bader charges", "method": {"name": "r²SCAN, with Bader's analysis of the density", "program": "our DFT code", "known_error": "In our tests on over 100 crystals, our DFT code's and VASP's mean charges of an element differed by 0.01 e in the median, and by about 0.3 e at most, in perchlorates, where our DFT code's match a calculation with all the electrons."}, "notes": ["Sites are numbered by element in the order of the structure's list, and are given only where an element's atoms differ by 0.05 e or more.", "A Bader charge is not an oxidation state: in a salt it's usually smaller, and in an alloy it also counts how the atoms share the space.", "Our own script averages the atoms' charges, and gives any maximum of the density on a bond between two like atoms of a non-metal or metalloid to those atoms.", "Electrons between the atoms, as in an electride, count as an atom's unless the density has a maximum there.", "The values leave out spin–orbit coupling."], "structure": {"cell": {"a": 5.832, "b": 11.689, "c": 4.148}, "sites": [["Ca", "2a", 0, 0, 0], ["Pd", "4h", 0.2416, 0.3735, 0.5], ["Au", "2c", 0, 0.5, 0], ["Au", "4g", 0.0011, 0.7507, 0], ["Au", "4h", 0.2453, 0.6285, 0.5]], "relaxed_in": "r²SCAN", "starting_structure": "a calculated one from the Alexandria database"}, "values": {"mean_charges_e": {"Ca": 1.39, "Pd": -0.09, "Au": -0.24}, "charges_of_unlike_sites_e": {"Au1": -0.28, "Au2": -0.17, "Au3": -0.29}, "mean_basin_volumes_Å3": {"Ca": 11.3, "Pd": 17.1, "Au": 19.2}}, "ground_state": {"method": "r²SCAN", "program": "our DFT code", "energy_above_hull_meV_per_atom": 51, "magnetic_order": "none"}, "run_times": {"this_property": ["Our DFT code, r²SCAN single point with Bader charges (16 atoms, 288 k-points): 35 s on 16 vCPUs (Intel Xeon)."]}}